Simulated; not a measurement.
{"formula": "Ni11Ge2Se4", "space_group": "P4mm", "property": "Bader charges", "method": {"name": "r²SCAN+rVV10, with Bader's analysis of the density", "program": "our DFT code", "known_error": "In our tests on over 100 crystals, our DFT code's and VASP's mean charges of an element differed by 0.01 e in the median, and by about 0.3 e at most, in perchlorates, where our DFT code's match a calculation with all the electrons."}, "notes": ["Sites are numbered by element in the order of the structure's list, and are given only where an element's atoms differ by 0.05 e or more.", "A Bader charge is not an oxidation state: in a salt it's usually smaller, and in an alloy it also counts how the atoms share the space.", "Our own script averages the atoms' charges, and gives any maximum of the density on a bond between two like atoms of a non-metal or metalloid to those atoms.", "Electrons between the atoms, as in an electride, count as an atom's unless the density has a maximum there."], "caution": "The crystal's structure or ground state is in some doubt; see the notes after the results.", "structure": {"cell": {"a": 3.572, "c": 18.1}, "sites": [["Ni", "1a", 0, 0, 0], ["Ni", "1a", 0, 0, 0.302], ["Ni", "1b", 0.5, 0.5, 0.5043], ["Ni", "2c", 0.5, 0, 0.0956], ["Ni", "2c", 0.5, 0, 0.4084], ["Ni", "2c", 0.5, 0, 0.5996], ["Ni", "2c", 0.5, 0, 0.9046], ["Ge", "1a", 0, 0, 0.503], ["Ge", "1b", 0.5, 0.5, 1], ["Se", "1a", 0, 0, 0.1765], ["Se", "1a", 0, 0, 0.8231], ["Se", "1b", 0.5, 0.5, 0.3191], ["Se", "1b", 0.5, 0.5, 0.681]], "relaxed_in": "r²SCAN+rVV10", "starting_structure": "a calculated one from the Materials Project"}, "values": {"mean_charges_e": {"Ni": 0.09, "Ge": 0.22, "Se": -0.37}, "charges_of_unlike_sites_e": {"Ni1": -0.07, "Ni2": 0.31, "Ni3": -0.06, "Ni4": 0.12, "Ni5": 0.06, "Ni6": 0.13, "Ni7": 0.12, "Se1": -0.4, "Se2": -0.32, "Se3": -0.44, "Se4": -0.31}, "mean_basin_volumes_Å3": {"Ni": 10.8, "Ge": 12.4, "Se": 21.8}}, "ground_state": {"method": "r²SCAN+rVV10", "program": "our DFT code", "energy_above_hull_meV_per_atom": 24, "magnetic_order": "ferrimagnetic", "kind_of_order_is_decided_in_this_method": false}, "notes_on_the_results": {"notes": ["The remaining notes are on the crystal's structure and ground state.", "The magnetic order is undecided, since the lowest states are too close to rank with confidence. DFT often gives a metal weak moments that the real one lacks, so this one's may not be real."]}, "run_times": {"this_property": ["Our DFT code, r²SCAN+rVV10 single point with Bader charges (17 atoms, 392 k-points, spin-polarised): 2.0 min on 16 vCPUs (AMD EPYC)."]}}